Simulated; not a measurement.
{"formula": "YbCO3", "space_group": "Pmmn", "property": "electric field gradients and quadrupole couplings", "method": {"name": "r²SCAN", "program": "dft", "known_error": "In our tests on 74 crystals, 83 quadrupole couplings of various elements lay typically 10% from the measured ones, and within 25% four times in five, though small ones can be far off."}, "notes": ["The gradients are for atoms at rest. Vzz is the tensor's principal value of largest size. A coupling is the size of eQVzz/h, for the isotope's tabulated quadrupole moment Q (Stone, IAEA, INDC(NDS)-0833, 2021). A site's number counts its element's sites in the structure's order.", "Spin–orbit coupling is left out, which can move the gradients at and beside Yb. In our tests it moved some heavy elements' by next to nothing, and Bi's in Bi₂Se₃ by over half.", "The remaining notes are on the crystal's structure and ground state.", "r²SCAN binds trivalent Yb too weakly, by about 0.6 eV for each Yb atom beyond its usual error, and divalent YbCl₂ by 0.4, in our tests against measurement.", "r²SCAN puts ytterbium's filled 4f states too high, so the real gap may be much wider than r²SCAN's.", "With spin–orbit coupling a gap in r²SCAN is usually too narrow, so it needn't be nearer the real one than the gap without."], "caution": "Some of these results are doubtful; see the notes after them.", "structure": {"origin_choice": 2, "cell": {"a": 4.848, "b": 5.014, "c": 4.32}, "sites": [["Yb", "2a", 0.25, 0.25, 0.1077], ["C", "2b", 0.25, 0.75, 0.4968], ["O", "2b", 0.25, 0.75, 0.1966], ["O", "4e", 0.25, 0.5263, 0.6408]], "relaxed_in": "r²SCAN", "starting_structure": "a calculated one from the Alexandria database"}, "values": {"sites": {"Yb": {"Vzz_1e21_V_per_m2": 23.9, "asymmetry": 0.38}, "C": {"Vzz_1e21_V_per_m2": 2.47, "asymmetry": 0.01}, "O1": {"Vzz_1e21_V_per_m2": 11.3, "asymmetry": 0.82, "Vzz_axis": "along c (towards a neighbouring C)", "isotope": "17O", "quadrupole_coupling_size_MHz": 6.97, "highest_NQR_line_MHz": 1.9}, "O2": {"Vzz_1e21_V_per_m2": 11.6, "asymmetry": 0.99, "isotope": "17O", "quadrupole_coupling_size_MHz": 7.2, "highest_NQR_line_MHz": 1.91}}}, "ground_state": {"method": "r²SCAN", "program": "dft", "energy_above_hull_meV_per_atom": 211, "magnetic_order": "none"}, "notes_on_the_results": {"notes": ["By Löwdin's projections, O1's p orbital along the axis of Vzz holds 1.41 electrons, and the two across it 1.71 each on average; O2's p orbital along the axis of Vzz holds 1.42 electrons, and the two across it 1.70 each on average. These counts move charge from anions to cations, so they compare only between sites with like neighbours, and to about 0.03 electron. In our tests such counts followed large changes of a gradient, but not always those of about 10%.", "Where the asymmetry is near 1, Vzz's sign and axis say little.", "The remaining notes are on the crystal's structure and ground state.", "Another structure of this formula, one built by analogy in space group C2, lies 121 meV per atom below the crystal."]}, "run_times": {"this_property": ["r²SCAN single point with electric field gradients (10 atoms, 360 k-points): 23 s on 4 vCPUs (Intel Xeon).", "r²SCAN single point (10 atoms, 360 k-points): 24 s on 4 vCPUs (Intel Xeon).", "Together these used 3.1 vCPU-minutes."]}}